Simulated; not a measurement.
{"formula": "Sr3Ni2Sn3", "space_group": "C2/m", "property": "Mössbauer parameters", "of": {"nucleus": "119Sn"}, "method": {"name": "r²SCAN", "program": "dft", "known_error": "In our tests its isomer shifts missed 27 measured ones by 0.12 mm/s on average, and its splittings were typically a quarter off, and too large for tin(II)."}, "notes": ["The parameters are for atoms at rest. Velocities are for the γ ray of 23.87 keV. The splitting has the sign of eQVzz, for the excited level's tabulated quadrupole moment Q of −132 mb (Stone, IAEA, INDC(NDS)-0833, 2021). A site's number counts its element's sites in the structure's order.", "The isomer shift is against CaSnO₃ or SnO₂, from the density at the nucleus by a straight line that is fitted to the measured shifts of 27 sites. How well it ranks similar crystals hasn't been tested.", "Spin–orbit coupling is left out, which can move the gradients at and beside Sn. In our tests it moved some heavy elements' by next to nothing, and Bi's in Bi₂Se₃ by over half.", "Where the asymmetry is near 1, the signs and Vzz's axis say little."], "structure": {"cell": {"a": 18.066, "b": 4.349, "c": 5.654, "beta": 101.7}, "sites": [["Sr", "2a", 0, 0, 0], ["Sr", "4i", 0.1581, 0, 0.5647], ["Ni", "4i", 0.222, 0, 0.0762], ["Sn", "2d", 0, 0.5, 0.5], ["Sn", "4i", 0.3478, 0, 0.941]], "relaxed_in": "r²SCAN", "starting_structure": "a calculated one from the Alexandria database"}, "values": {"sites": {"Sn1": {"isomer_shift_mm_per_s": 2.33, "quadrupole_splitting_mm_per_s": -0.99, "Vzz_1e21_V_per_m2": 11.9, "asymmetry": 0.14, "Vzz_axis": "towards a neighbouring Sn"}, "Sn2": {"isomer_shift_mm_per_s": 1.9, "quadrupole_splitting_mm_per_s": -1.62, "Vzz_1e21_V_per_m2": 17.2, "asymmetry": 0.95, "Vzz_axis": "at 83° to its shortest bond (to Ni)"}}, "mean_isomer_shift_mm_per_s": 2.04}, "ground_state": {"method": "r²SCAN", "program": "dft", "energy_above_hull_meV_per_atom": 82, "magnetic_order": "none"}, "notes_on_the_results": {"notes": ["By Löwdin's projections, Sn1's valence shell holds 1.46 s and 2.83 p electrons, of which the p orbital along the axis of Vzz holds 0.84 electrons, and the two across it 0.99 each on average; Sn2's valence shell holds 1.38 s and 3.07 p electrons, of which the p orbital along the axis of Vzz holds 0.96 electrons, and the two across it 1.06 each on average. These counts move charge from anions to cations, so they compare only between sites with like neighbours, and to about 0.03 electron. In our tests an imbalance of under 0.2 electron followed the gradient poorly. In a few test crystals an s electron was worth about +3.6 mm/s of shift, and a p electron −0.4."]}, "run_times": {"this_property": ["r²SCAN single point with electric field gradients, 2 runs (8 atoms): 23 s (972 k-points) and 50 s (1,920 k-points) on 16 vCPUs (AMD EPYC).", "r²SCAN single point (8 atoms, 480 k-points): 19 s on 16 vCPUs (AMD EPYC).", "Together these used 25 vCPU-minutes."]}}